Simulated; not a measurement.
{"formula": "C8H6CdClN3O3S", "space_group": "P2_1", "property": "spontaneous polarisation and its reversal", "method": {"name": "r²SCAN+rVV10, by the Berry phase along a path from a relaxed non-polar structure, at 0 K", "program": "The DFT code, with our own scripts for that structure, the path, the branch and the barrier", "known_error": "In our only test against measurement of a route that moves protons, the tilting of thiourea's molecules, the polarisation was 1.9 times the measured one, and in ice a route that passes them between molecules gave one opposite to the molecules' own dipoles."}, "notes": ["The polarisation is the change from the reference, a non-polar structure halfway to the reversed crystal, on the one branch that the Berry phase follows over 7 points of a path from there to the crystal, which are interpolated and not relaxed. It is the charge that this route carries, and one that moves other atoms, or turns whole molecules, can give another size or the opposite sign.", "Protons move on this route. One that turns whole molecules or groups right over isn't tried, and may be far easier, with a polarisation of another size or the opposite sign.", "The reference was relaxed with its symmetry held, and is given with its own axes, origin and order of sites.", "The shifts of the crystal's sites run from the reference to the crystal, and are measured from the mean of the O atoms.", "The reference is the top of the path. Another route could be easier.", "The ideal field comes from the path's steepest slope of the energy against the polarisation, with the whole crystal turning over at once. Real crystals switch at far lower fields, by moving the walls between domains, if they don't break down first.", "References were sought only in the crystal's primitive cell. An antipolar order that needs a larger cell wasn't tried, and could lie far lower, even below the crystal.", "The remaining notes are on the crystal's structure and ground state.", "The gap in r²SCAN+rVV10 is typically 20 to 30% too narrow, by our tests."], "structure": {"cell": {"a": 6.55, "b": 7.757, "c": 10.353, "beta": 99.32}, "sites": [["Cd", "2a", 0.0141, 0.0004, 0.4935], ["C", "2a", 0.0299, 0.7918, 0.9763], ["C", "2a", 0.0219, 0.247, 0.903], ["C", "2a", 0.12, 0.2872, 0.1352], ["C", "2a", 0.2216, 0.1964, 0.8919], ["C", "2a", 0.3192, 0.2371, 0.1228], ["C", "2a", 0.3714, 0.1898, 0.0029], ["C", "2a", 0.3964, 0.6041, 0.7204], ["C", "2a", 0.4344, 0.8801, 0.7006], ["O", "2a", 0.1212, 0.6124, 0.3226], ["O", "2a", 0.1305, 0.926, 0.3008], ["O", "2a", 0.3654, 0.7471, 0.1996], ["N", "2a", 0.2447, 0.6598, 0.6324], ["N", "2a", 0.2676, 0.834, 0.6203], ["N", "2a", 0.4815, 0.2391, 0.2333], ["H", "2a", 0.0849, 0.3222, 0.2303], ["H", "2a", 0.1864, 0.8317, 0.97], ["H", "2a", 0.2605, 0.1658, 0.7968], ["H", "2a", 0.4281, 0.4719, 0.7501], ["H", "2a", 0.4983, 1.0087, 0.7141], ["H", "2a", 0.4717, 0.6528, 0.0049], ["S", "2a", 0.1647, 0.7585, 0.2416], ["Cl", "2a", 0.2594, 0.2591, 0.5162]], "relaxed_in": "r²SCAN+rVV10", "starting_structure": "a measured one from the Crystallography Open Database"}, "values": {"spontaneous_polarisation_μC_per_cm2": 1.0, "switching_barrier_upper_bound_meV_per_atom": 2.1, "polar_well_depth_upper_bound_meV_per_atom": 2.1, "ideal_switching_field_upper_bound_MV_per_cm": 44.2, "its_components_along_the_axes_μC_per_cm2": {"b": -1.0}, "quanta_between_branches_μC_per_cm2": {"b": 23.9}, "shifts_along_the_polarisation_Å": {"Cd": 0.09, "C1": -0.23, "C2": 0.12, "C3": -0.2, "C4": 0.51, "C5": 0.19, "C6": 0.56, "C7": 0.13, "C8": 0.17, "O1": -0.07, "O2": -0.05, "O3": 0.11, "N1": 0.1, "N2": 0.13, "N3": 0.18, "H1": -0.47, "H2": -0.54, "H3": 0.74, "H4": 0.13, "H5": 0.2, "H6": 0.85, "S": 0.03, "Cl": 0.02}, "reference_band_gap_eV": 4.36, "reference_energy_above_the_crystal_meV_per_atom": 2.1, "reference_structure": {"space_group": "P2_1/m", "cell": {"a": 6.776, "b": 7.715, "c": 10.219, "beta": 100}, "sites": [["Cd", "2a", 0, 0, 0], ["C", "2e", 0.0203, 0.25, 0.4059], ["C", "2e", 0.1206, 0.25, 0.644], ["C", "2e", 0.2194, 0.25, 0.3889], ["C", "2e", 0.3182, 0.25, 0.6256], ["C", "2e", 0.3691, 0.25, 0.4997], ["C", "2e", 0.9704, 0.25, 0.5322], ["C", "4f", 0.4148, 0.6095, 0.2096], ["O", "2e", 0.642, 0.25, 0.3017], ["O", "4f", 0.127, 0.5916, 0.812], ["N", "2e", 0.4813, 0.25, 0.7362], ["N", "4f", 0.2546, 0.6613, 0.1282], ["H", "2e", 0.0861, 0.25, 0.7433], ["H", "2e", 0.2571, 0.25, 0.29], ["H", "2e", 0.5239, 0.25, 0.4868], ["H", "2e", 0.8149, 0.25, 0.5437], ["H", "4f", 0.463, 0.0228, 0.2308], ["S", "2e", 0.836, 0.25, 0.2594], ["Cl", "2e", 0.2532, 0.25, 0.0176]]}}, "ground_state": {"method": "r²SCAN+rVV10", "program": "dft", "energy_above_hull_meV_per_atom": 251, "magnetic_order": "none"}, "notes_on_the_results": {"notes": ["The path has a gap at every point that was calculated."]}, "run_times": {"this_property": ["r²SCAN+rVV10 relaxation, 2 runs (46 atoms): 16 s (80 k-points, 2 steps) and 28 s (24 k-points, 12 steps) on 16 vCPUs (Intel Xeon).", "r²SCAN+rVV10 single point with band energies, 3 runs (46 atoms, 24 k-points): from 16 s (bands at 15 k-points) to 19 s (bands at 52 k-points) on 16 vCPUs (Intel Xeon), summing to 53 s.", "r²SCAN+rVV10 single point with Berry-phase polarisation, 7 runs (46 atoms, 48 k-points): 11 to 29 s each on 16 vCPUs, summing to 2.1 min.", "Together these used 60 vCPU-minutes."]}}